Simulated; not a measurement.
{"formula": "B2SeS2", "space_group": "I4_1md", "property": "surface energy and band edges", "of": {"face": "(1 0 0)", "termination": "B (out of BS), with S (out of BS) at 0.24 Å and B2Se2S2 at 1.66 Å beneath it as cut"}, "method": {"name": "r²SCAN on a slab, with HSE06 for the band edges that are marked so", "program": "dft", "known_error": "In our tests on ten faces, ionisation energies were on average 0.4 eV off in HSE06 and 0.8 in r²SCAN, and up to 1.1 and 1.7 too low (MgO), and seven faces' affinities 0.3 and 0.4 eV off on average, and up to 0.9 and 1.2; the surface energy is untested."}, "notes": ["The band edges are the crystal's own, and leave out the face's states in the gap.", "The cut isn't flat, but goes round some atoms.", "The cut breaks 7.6 B–S (1.97 Å) bonds per nm², for the two new faces together.", "The slab is bare and stoichiometric. A learned potential (PET-OMat) chose its cut and starting positions, from which r²SCAN relaxed it, with its middle held. A reconstruction may have been missed.", "The remaining notes are on the crystal's structure and ground state.", "The gap in r²SCAN is typically 20 to 30% too narrow, by our tests."], "caution": "Some of these results are doubtful; see the notes after them.", "values": {"surface_energy_J_per_m2": 0.75, "ionisation_energy_eV": 6.09, "electron_affinity_eV": 3.7, "ionisation_energy_hse06_eV": 6.46, "electron_affinity_hse06_eV": 3.46, "gap_at_face_eV": 0.99, "filled_surface_states_above_valence_top_eV": 0.71, "empty_surface_states_below_conduction_bottom_eV": 0.7, "tensile_surface_stress_averaged_over_directions_N_per_m": -2.0, "outer_atoms_move_out_from_slab_middle_A": {"B": -0.35}}, "structure": {"cell": {"a": 6.008, "c": 8.811}, "sites": [["B", "8b", 0, 0.2235, 0], ["Se", "4a", 0, 0, 0.6168], ["S", "8b", 0, 0.2641, 0.2163]], "relaxed_in": "r²SCAN", "starting_structure": "a calculated one from the Alexandria database", "slab": {"atoms": 60, "thickness_A": 18.0, "surface_cell": {"a": 6.01, "b": 8.81, "gamma": 90.0}}}, "ground_state": {"method": "r²SCAN", "program": "dft", "energy_above_hull_meV_per_atom": 59, "magnetic_order": "none"}, "notes_on_the_results": {"notes": ["Relaxing moves S atoms by up to 1.5 Å, so the values are of a face that has rearranged, and may no longer end as it was cut.", "The face's states suggest that broken B–S bonds are left dangling, and a face that rebonds can have a far lower energy and other band edges."]}, "run_times": {"this_property": ["The learned potential PET-OMat, first guess at the structure, which DFT may not use (10 atoms): 12 s on 4 vCPUs (Intel Xeon).", "The learned potential PET-OMat, screening and relaxations of candidate slabs, 3 runs (at most 128 atoms): from 93 s (1 face) to 6.5 min (12 faces) on 16 vCPUs, summing to 11 min.", "r²SCAN relaxation in a fixed cell, 7 runs (cell with vacuum): from 16 s (30 atoms, 9 k-points, 5 steps) to 6.5 min (180 atoms, 6 k-points, 8 steps) on 16 vCPUs, summing to 15 min.", "r²SCAN single point, 7 runs: from 5 s (10 atoms, 96 k-points) to 24 s (40 atoms, 12 k-points, cell with vacuum) on 4 vCPUs (AMD EPYC), summing to 85 s.", "r²SCAN single point, 13 runs: from 9 s (20 atoms, 52 k-points) to 7.5 min (180 atoms, 24 k-points, cell with vacuum) on 16 vCPUs, summing to 25 min.", "r²SCAN single point with band energies, 3 runs (cell with vacuum): from 36 s (50 atoms, 16 k-points, bands at 20 k-points) to 11 min (180 atoms, 24 k-points, bands at 14 k-points) on 16 vCPUs (AMD EPYC), summing to 12 min.", "r²SCAN single point with band energies (10 atoms, 75 k-points, bands at 1 k-point): 4 s on 4 vCPUs (AMD EPYC).", "HSE06 single point with band energies (10 atoms, 75 k-points, bands at 2 k-points): 22 s on 16 vCPUs (AMD EPYC).", "HSE06 single point, 3 runs (4 k-points, cell with vacuum): from 23 s (30 atoms) to 10 min (120 atoms) on 16 vCPUs (AMD EPYC), summing to 11 min.", "Together these used 20 vCPU-hours.", "These runs were for 4 cuts of its faces together."]}}